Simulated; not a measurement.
{"formula": "KNa2H3", "space_group": "P-3m1", "property": "electric field gradients and quadrupole couplings", "method": {"name": "r²SCAN", "program": "dft", "known_error": "In our tests on 74 crystals, 83 quadrupole couplings of various elements lay typically 10% from the measured ones, and within 25% four times in five, though small ones can be far off."}, "notes": ["The gradients are for atoms at rest. Vzz is the tensor's principal value of largest size. A coupling is the size of eQVzz/h, for the isotope's tabulated quadrupole moment Q (Stone, IAEA, INDC(NDS)-0833, 2021). A site's number counts its element's sites in the structure's order.", "Our tests had no ²H.", "The remaining notes are on the crystal's structure and ground state.", "The gap in r²SCAN is typically 20 to 30% too narrow, by our tests."], "values": {"sites": {"K": {"Vzz_1e21_V_per_m2": -2.72, "asymmetry": 0.0, "isotope": "39K", "quadrupole_coupling_size_MHz": 3.97, "highest_NQR_line_MHz": 1.98}, "Na": {"Vzz_1e21_V_per_m2": 0.29, "asymmetry": 0.0, "Vzz_axis": "along c", "isotope": "23Na", "quadrupole_coupling_size_MHz": 0.734, "highest_NQR_line_MHz": 0.367}, "H1": {"Vzz_1e21_V_per_m2": -0.021, "asymmetry": 0.0, "isotope": "2H", "quadrupole_coupling_size_MHz": 0.0014, "highest_NQR_line_MHz": 0.0011}, "H2": {"Vzz_1e21_V_per_m2": 0.017, "asymmetry": 0.0, "isotope": "2H", "quadrupole_coupling_size_MHz": 0.0012, "highest_NQR_line_MHz": 0.0009}}}, "structure": {"cell": {"a": 3.578, "c": 8.91}, "sites": [["K", "1a", 0, 0, 0], ["Na", "2d", "1/3", "2/3", 0.3474], ["H", "1b", 0, 0, 0.5], ["H", "2d", "1/3", "2/3", 0.805]], "relaxed_in": "r²SCAN", "starting_structure": "a calculated one from the Open Quantum Materials Database"}, "ground_state": {"method": "r²SCAN", "program": "dft", "energy_above_hull_meV_per_atom": 31, "magnetic_order": "none"}, "run_times": {"this_property": ["r²SCAN single point with electric field gradients (6 atoms, 540 k-points): 6 s on 4 vCPUs (Intel Xeon)."]}}